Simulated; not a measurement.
{"formula": "PbWO4I", "space_group": "C2/m", "property": "electric field gradients and quadrupole couplings", "method": {"name": "r²SCAN+rVV10", "program": "dft", "known_error": "In our tests on 74 crystals, 83 quadrupole couplings of various elements lay typically 10% from the measured ones, and within 25% four times in five, though small ones can be far off."}, "notes": ["The gradients are for atoms at rest. Vzz is the tensor's principal value of largest size. A coupling is the size of eQVzz/h, for the isotope's tabulated quadrupole moment Q (Stone, IAEA, INDC(NDS)-0833, 2021). A site's number counts its element's sites in the structure's order.", "Spin–orbit coupling is left out, which can move the gradients at and beside Pb, W and I. In our tests it moved some heavy elements' by next to nothing, and Bi's in Bi₂Se₃ by over half.", "We haven't compared a gradient at Pb and W with measurement, so the known error doesn't cover it.", "The remaining notes are on the crystal's structure and ground state.", "The gap in r²SCAN+rVV10 is typically 20 to 30% too narrow, by our tests.", "With spin–orbit coupling a gap in r²SCAN+rVV10 is usually too narrow, so it needn't be nearer the real one than the gap without."], "caution": "Some of these results are doubtful; see the notes after them.", "structure": {"cell": {"a": 11.841, "b": 7.219, "c": 7.12, "beta": 104.64}, "sites": [["Pb", "4i", 0.2288, 0, 0.3411], ["W", "4i", 0.1277, 0, 0.7657], ["O", "4i", 0.0233, 0, 0.2444], ["O", "4i", 0.2121, 0, 0.0111], ["O", "8j", 0.1639, 0.1949, 0.6386], ["I", "4i", 0.4673, 0, 0.8059]], "relaxed_in": "r²SCAN+rVV10", "starting_structure": "a calculated one from the Alexandria database"}, "values": {"sites": {"Pb": {"Vzz_1e21_V_per_m2": -12.4, "asymmetry": 0.83}, "W": {"Vzz_1e21_V_per_m2": 10.3, "asymmetry": 0.23}, "O1": {"Vzz_1e21_V_per_m2": 3.42, "asymmetry": 0.01, "isotope": "17O", "quadrupole_coupling_size_MHz": 2.12, "highest_NQR_line_MHz": 0.635}, "O2": {"Vzz_1e21_V_per_m2": 3.39, "asymmetry": 0.36, "isotope": "17O", "quadrupole_coupling_size_MHz": 2.1, "highest_NQR_line_MHz": 0.614}, "O3": {"Vzz_1e21_V_per_m2": 1.95, "asymmetry": 0.82, "isotope": "17O", "quadrupole_coupling_size_MHz": 1.21, "highest_NQR_line_MHz": 0.33}, "I": {"Vzz_1e21_V_per_m2": 144, "asymmetry": 0.04, "Vzz_axis": "towards a neighbouring I", "isotope": "127I", "quadrupole_coupling_size_MHz": 2391, "highest_NQR_line_MHz": 717}}}, "ground_state": {"method": "r²SCAN+rVV10", "program": "dft", "energy_above_hull_meV_per_atom": 124, "magnetic_order": "none"}, "notes_on_the_results": {"notes": ["By Löwdin's projections, I's p orbital along the axis of Vzz holds 1.05 electrons, and the two across it 1.94 each on average. These counts move charge from anions to cations, so they compare only between sites with like neighbours, and to about 0.03 electron. In our tests such counts followed large changes of a gradient, but not always those of about 10%.", "Where the asymmetry is near 1, Vzz's sign and axis say little."]}, "run_times": {"this_property": ["r²SCAN+rVV10 single point with electric field gradients (14 atoms, 144 k-points): 13 s on 16 vCPUs (Intel Xeon).", "r²SCAN+rVV10 single point (14 atoms, 144 k-points): 17 s on 16 vCPUs (Intel Xeon).", "Together these used 8.0 vCPU-minutes."]}}